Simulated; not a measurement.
{"what": "The passage of one Bi atom through monolayer 1T-SnS₂ with two S vacancies, one in each face and as close as they can be.", "series": ["Metals through monolayer 1T-SnS₂ with two S vacancies, one in each face and as close as they can be (the metal changes)", "Bi through openings in monolayer 1T-SnS₂ (the opening changes)", "Bi through sheets with two chalcogen vacancies, one in each face and as close as they can be (the sheet changes)"], "method": "Plane-wave PAW DFT in our DFT code, with a smooth cutoff about 330 eV, Gaussian smearing of 0.01 eV, a dipole correction and a search for lower electronic states at each minimum and top. Structures, and every value that names no other method, are from r²SCAN+rVV10 on Γ alone, at its own lattice constant. The values of HSE06+rVV10, rev-vdW-DF2, RPBE are single points at those structures, and not their own minima or saddles. HSE06's rVV10 has our DFT code's own fitted damping. RPBE has no dispersion. Each value under energies includes the change that r²SCAN+rVV10 gave on a Γ-centred 3×3 k-mesh. The periodic cell is neutral, with one guest, and the sheet free-standing, with no substrate, metal film or field. Energies are static, with no zero-point or thermal terms, and with collinear spin and no spin–orbit coupling.", "search": "The learned potential PET-MAD-S 1.6 proposed the structures: it dropped the atom on up to ten spots of each face (or of one, where they're alike) and put it at 16 random places in the sheet, all within 3.4 Å of the defect's middle, and relaxed 10 ways through, of which 3 had their minima relaxed in DFT. The minima and tops given here were then relaxed in r²SCAN+rVV10, with every atom free and the cell fixed, the tops by a climbing elastic band. The atom was also dropped into the widest channel in r²SCAN+rVV10 itself. The path is the lowest over all those hops, which may be joined through copies by symmetry. Hops that looked far lower than the highest weren't climbed. No path was tried on which the atom stays behind in place of one of the sheet's, so a lower route may exist. The landings and the path were chosen on the coarser k-mesh. In choosing the deepest minimum, one more within 0.15 eV of the lowest was also compared on the finer one.", "lab_check": "The barriers are unchecked, as we found no measured one for a metal's passage through a known opening. Against related measurements, mostly on supported sheets or bulk crystals, r²SCAN+rVV10 missed two of our marks. Taking a top under the free atom's energy plus 0.3 eV as passable, it gave 4 of 5 reported outcomes (3 of them inferred with DFT's help), but not the only one that was blocked, Au at bilayer silica. For K on graphene it gave a binding 46% (0.46 eV) stronger, and a height just over 7% lower, than those on graphite, against marks of 25% and 7%. It met our marks on 6 bond lengths in graphene's holes (1.2% off on average; 4 are EXAFS fits of N-doped carbon powders) and on adatoms' sites and magnetism (5 of 6 right, but not Co's site).", "known_errors": "The search can miss a lower path or minimum. A second one, with other random starts and twice the effort, moved 5 of 58 random cases' barriers by over 0.1 eV: one down by 0.4 eV (53%), and four up by 8 to 14%. Another learned potential led DFT to a barrier over 0.1 eV lower in 2 of 27 (by 4 to 5%), and to such a deeper minimum in 1 of 28 (by 7% of its binding). Cells about twice as large moved 10 barriers by 0.05 eV on average (1.5% of their mean, but 45% of the smallest), and their binding energies by up to 7%, though the cases that depend most on the k-mesh weren't among them. In 4 cases VASP, on the same structures, differed by up to 0.02 eV in the barrier (at most 8%) and up to 0.13 eV in the binding energy (29% of that one).", "definitions": "A minimum counts if the guest has pulled none of the sheet's atoms from its place and lies within 4.2 Å of the defect's axis, or else only where no other was found. A landing is the lowest such one that an atom dropped from that side relaxed into, which can lie within the sheet, or at which the proposed paths stopped at over 2.0 Å from the middle on that side, if the way from there has the same top. A barrier is the path's top over that landing, so it leaves out the energy to get away again afterwards. The binding energy is the free atom's and the empty sheet's, less that of the deepest minimum that counts, which needn't lie on the path. A height is over the sheet's middle plane, as that lies about the atom. The solid metal is rhombohedral Bi. An atom is out of its place if it has lost over half of its bonds or, except at a landing, if the guest has taken its site. Such exchanges weren't searched for, and can lie much deeper.", "empty_sheet": {"cell": "Sn16S30", "unstrained_lattice_constant_A": 3.655, "faces_are_alike": true, "widest_straight_channel_radius_to_the_nuclei_A": 2.09, "cell_moment_muB": {"r²SCAN+rVV10": 0.0, "HSE06+rVV10": 0.0, "rev-vdW-DF2": 0.0, "RPBE": 0.0}, "highest_filled_and_lowest_empty_level_from_the_upper_vacuum_eV": {"r²SCAN+rVV10": [-6.17, -5.03], "HSE06+rVV10": [-6.42, -4.85]}, "about": "This is the lowest form that was found from starts near the plain cut. One whose atoms have hopped to other sites could be lower.", "largest_move_as_the_opening_relaxed_A": 0.64}, "free_atom_moment_muB": {"r²SCAN+rVV10": 3.0, "HSE06+rVV10": 3.0, "rev-vdW-DF2": 3.0, "RPBE": 3.0}, "energies": {"barrier_from_above_eV": {"r²SCAN+rVV10": 1.92, "HSE06+rVV10": 1.85, "rev-vdW-DF2": 1.9, "RPBE": 1.91}, "binding_energy_eV": {"r²SCAN+rVV10": 1.95, "HSE06+rVV10": 2.09, "rev-vdW-DF2": 2.31, "RPBE": 1.38}, "top_over_the_free_atom_eV": {"r²SCAN+rVV10": 0.12, "HSE06+rVV10": -0.07, "rev-vdW-DF2": -0.4, "RPBE": 0.53}, "top_over_the_deepest_minimum_eV": {"r²SCAN+rVV10": 2.07, "HSE06+rVV10": 2.02, "rev-vdW-DF2": 1.91, "RPBE": 1.91}, "deepest_minimum_over_the_solid_metal_eV": {"r²SCAN+rVV10": 0.6}, "top_over_the_solid_metal_eV": {"r²SCAN+rVV10": 2.66}, "deepest_minimum_over_an_adatom_on_the_perfect_sheet_eV": {"r²SCAN+rVV10": -1.21, "HSE06+rVV10": -1.18, "rev-vdW-DF2": -0.89, "RPBE": -0.94}, "top_over_an_adatom_on_the_perfect_sheet_eV": {"r²SCAN+rVV10": 0.86, "HSE06+rVV10": 0.84, "rev-vdW-DF2": 1.02, "RPBE": 0.97}}, "rates": {"about": "log₁₀ of the passages a second of an atom at the upper landing, by Arrhenius's law with an assumed, and not calculated, attempt frequency of 10¹³ per second. It leaves out getting away on the far side, and the atom's leaving by easier ways.", "at_100_C": {"r²SCAN+rVV10": -12.9, "HSE06+rVV10": -12.0, "rev-vdW-DF2": -12.7, "RPBE": -12.8, "spread_in_decades": 0.9}, "at_400_C": {"r²SCAN+rVV10": -1.4, "HSE06+rVV10": -0.9, "rev-vdW-DF2": -1.2, "RPBE": -1.3, "spread_in_decades": 0.5}}, "top_of_the_path": {"nearest_neighbours_A": {"S": [2.84], "Sn": [2.87, 2.95, 3.05]}, "guest_hirshfeld_moment_muB": 0.12, "guest_bader_charge_e": 0.42, "largest_move_of_a_sheet_atom_A": 1.9, "cell_moment_muB": {"r²SCAN+rVV10": 1.0, "HSE06+rVV10": 1.0, "rev-vdW-DF2": 1.0, "RPBE": 1.0}, "about_the_moments": "On the finer k-mesh r²SCAN+rVV10 gives the cell 0.78 μB, so these moments, and the splitting of any levels, come partly from the coarser one.", "highest_filled_and_lowest_empty_level_from_the_upper_vacuum_eV": {"r²SCAN+rVV10": [-5.46, -5.18], "HSE06+rVV10": [-5.52, -5.05]}, "energy_of_bending_the_sheet_alone_eV": 2.74}, "structures": {"about": "Cartesian positions in Å, from r²SCAN+rVV10, of the guest and of 24 of the sheet's atoms about its way.", "cell": [[14.62, 0.0, 0.0], [-7.31, 12.662, 0.0], [0.0, 0.0, 17.0]], "empty": ["Sn -0.93 1.43 -0.62", "Sn -2.73 4.71 -0.12", "S -0.83 3.43 1.08", "S -2.94 2.68 -1.66", "Sn 2.73 -4.71 0.12", "Sn 0.93 -1.43 0.62", "S 2.94 -2.68 1.66", "S 0.83 -3.43 -1.08", "Sn 2.96 1.70 -0.58", "S 4.48 0.63 1.28", "S 2.75 -0.53 -1.54", "Sn 0.91 4.70 -0.26", "S 2.71 3.53 1.17", "S 1.10 2.77 -1.89", "Sn 4.54 -1.55 -0.04", "S 4.83 2.78 -1.72", "S -4.83 -2.78 1.72", "Sn -4.54 1.55 0.04", "S -2.75 0.53 1.54", "S -4.48 -0.63 -1.28", "Sn -0.91 -4.70 0.26", "Sn -2.96 -1.70 0.58", "S -1.10 -2.77 1.89", "S -2.71 -3.53 -1.17"], "top_of_the_path": ["Bi 0.22 0.23 -0.34", "Sn -0.87 2.27 -2.32", "Sn -2.77 4.75 -0.38", "S -0.83 3.25 0.24", "S -3.41 2.90 -2.01", "Sn 2.76 -4.84 0.29", "Sn 0.89 -1.97 1.38", "S 3.12 -2.91 1.97", "S 0.84 -3.48 -0.69", "Sn 2.77 1.71 -0.36", "S 4.38 0.60 1.43", "S 2.67 -0.63 -1.50", "Sn 0.98 4.83 -0.53", "S 2.57 3.73 1.21", "S 1.60 3.13 -2.30", "Sn 4.47 -1.55 0.08", "S 4.75 2.71 -1.50", "S -4.80 -2.75 1.77", "Sn -4.50 1.55 -0.12", "S -2.32 0.53 1.16", "S -4.50 -0.69 -1.28", "Sn -0.92 -4.86 0.51", "Sn -2.92 -1.73 0.62", "S -1.22 -2.95 2.27", "S -2.57 -3.53 -1.02"]}, "run_times": ["relaxation with r²SCAN+rVV10 in our DFT code (3 atoms): 7 s on 8 vCPUs (AMD EPYC).", "starting structures, relaxed by the learned potential PET-MAD-S 1.6 (46 atoms): 40 s on 4 vCPUs (AMD EPYC).", "r²SCAN+rVV10 relaxations in our DFT code, with searches for lower electronic states, 26 runs (46 to 47 atoms): 23 to 443 s each on 16 vCPUs (AMD EPYC, Intel Xeon).", "a search for resting places and paths, by the learned potential PET-MAD-S 1.6 (47 atoms): 393 s on 8 vCPUs (AMD EPYC).", "r²SCAN+rVV10 climbing elastic band in our DFT code, with a search for lower electronic states at its top, 5 runs (47 atoms): 154 to 1,382 s each on 16 vCPUs (AMD EPYC, Intel Xeon).", "single points in our DFT code, with searches for lower electronic states, by r²SCAN+rVV10, rev-vdW-DF2, RPBE, 6 runs (1 to 47 atoms): 45 to 681 s each on 16 vCPUs (AMD EPYC, Intel Xeon, Intel Xeon 6975P-C).", "HSE06+rVV10 single point in our DFT code, started from r²SCAN+rVV10's, with searches for lower electronic states, 3 runs (47 atoms): 19 to 25 s each on one H100.", "single points in our DFT code, with searches for lower electronic states, by r²SCAN+rVV10 (46 atoms): 21 s on 16 vCPUs (AMD EPYC).", "HSE06+rVV10 single point in our DFT code, started from r²SCAN+rVV10's, with searches for lower electronic states, 2 runs (1 to 46 atoms): 12 to 21 s each on one H200.", "r²SCAN+rVV10 relaxation of the solid metal in our DFT code (2 atoms): 10 s on 8 vCPUs (AMD EPYC)."]}